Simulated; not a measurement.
{"formula": "OsO4", "space_group": "C2/c", "property": "relaxed structure and ground state", "method": {"name": "PBE", "program": "dft", "in_general": "The crystal is relaxed with density functional theory in a plane-wave PAW code, using PBE, a GGA functional, with spin. DFT starts from a learned potential's guess (PET-MAD or PET-OMat) where that lies near the starting structure, and from the starting structure too where the guess goes far. A few collinear magnetic orders are tried wherever a moment survives, and the relaxation keeps the starting symmetry unless such an order lowers it. All this is at 0 K, for perfectly ordered crystals, without zero-point energy, spin–orbit coupling, a Hubbard U or long-range dispersion forces.", "caveats": ["An early structure has it in C2. This is the later one, in C2/c."]}, "caution": "Some of these results are doubtful; see the notes after them.", "structure": {"cell": {"a": 10.118, "b": 5.056, "c": 9.391, "beta": 116.21}, "sites": [["Os", "4e", 0, 0.2498, 0.25], ["O", "8f", 0.1061, 0.054, 0.4082], ["O", "8f", 0.1113, 0.4457, 0.2003]], "relaxed_in": "PBE", "starting_structure": "a calculated one from the Materials Project", "before_relaxation": {"space_group": "C2/c", "cell": {"a": 9.322, "b": 4.436, "c": 8.466, "beta": 116.43}, "sites": [["Os", "4e", 0, 0.2467, 0.25], ["O", "8f", 0.1172, 0.0232, 0.4252], ["O", "8f", 0.1192, 0.47, 0.1927]]}}, "values": {"volume_Å3_per_atom": 21.55, "density_g_per_cm3": 3.92, "formation_energy_eV_per_atom": -1.044, "band_gap_eV": 3.6, "least_direct_gap_eV": 3.63, "magnetic_order": "none"}, "notes_on_the_results": {"notes": ["Relaxed OsO₄: space group C2/c, 10 atoms in the primitive cell, 21.55 Å³ per atom, 3.92 g/cm³", "Neighbours: Os has 4 O at 1.71 Å [OsO₄ tetrahedron]. O1 has 1 Os at 1.71 Å. O2 has 1 Os at 1.71 Å.", "The strongest bonds, judged by their lengths, form separate OsO₄ groups, and the shortest contact between those is O–O at 3.31 Å.", "Formation energy: −1.044 eV per atom, from hcp Os (space group P6_3/mmc) and O₂ molecules.", "Magnetism: no moments survive from a start with parallel spins.", "Band gap (PBE): 3.60 eV, indirect, from the zone-boundary point k = (0.5, 0.5, −0.5) to the zone-boundary point k = (1, 0, 0). The least direct gap is 3.63 eV, at the zone-boundary point k = (1, 0, 0). Here k is in the reciprocal axes of the conventional cell."], "on_the_method": {"caveats": ["Its layers, chains or molecules are all but unbound in this functional, so its volume probably depends on where the relaxation stopped."]}}, "run_times": {"this_calculation": ["PBE single point (10 atoms, 64 k-points, spin-polarised): 6 s on 4 vCPUs (Intel Xeon).", "PBE relaxation, 2 runs (10 atoms): 6 s (60 k-points, 2 steps) and 14 s (64 k-points, 11 steps) on 4 vCPUs (Intel Xeon).", "PBE relaxation (10 atoms, 192 k-points, 2 steps): 14 s on 16 vCPUs (Intel Xeon).", "PBE single point with band energies, 2 runs (10 atoms, 60 k-points): 4 s (bands at 12 k-points) and 7 s (bands at 78 k-points) on 4 vCPUs (Intel Xeon).", "Together these used 6.2 vCPU-minutes."]}}